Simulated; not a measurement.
{"formula": "YMg7Ni5", "space_group": "Imm2", "property": "orbital make-up of the electronic states", "method": {"name": "r²SCAN, with Löwdin's projections of the states", "program": "our DFT code", "known_error": "In our tests on 61 crystals, our DFT code and VASP agreed within 0.05 eV on a centre and 1 point on a share nine times in ten, but another choice of orbitals often changes a share by 10 to 60% of itself, and typically moves a centre by 0.1 eV, or by 0.3 for an early metal's d and 0.7 for a metal's p."}, "notes": ["Our DFT code projects the states on free atoms' orbitals, made orthogonal by Löwdin's method, and our own script averages over energy, so counts and shares are approximate.", "A shell's centre is the mean energy of the middle 80% of its filled states, over all its element's atoms, and its marks are the means around their 10% and 90% points. Its count includes its share of the bonds, so a formally empty shell has one too.", "Energies are from the Fermi level, and states are counted down to −12 eV, or −17 for Y 4d. A shell may have gaps between its marks, so its centre is a mean and needn't be a level. Weight in a distant band can pull a mark far out, and the centre too.", "Densities of states are of both spins, and are converged to about 5%, except beside narrow peaks and in dips. Those at the Fermi level are averaged over about 0.1 eV, so beside a steep edge they take in its tail.", "The d shell of Y is wide enough to take in part of the neighbours' states, so its weight in the filled states and at the Fermi level can be too high."], "caution": "Some of these results are doubtful; see the notes after them.", "structure": {"cell": {"a": 5.269, "b": 8.972, "c": 9.057}, "sites": [["Y", "2a", 0, 0, 0], ["Mg", "2a", 0, 0, 0.3137], ["Mg", "2a", 0, 0, 0.6402], ["Mg", "2b", 0, 0.5, 0.2158], ["Mg", "4d", 0, 0.2966, 0.4524], ["Mg", "4d", 0, 0.3382, 0.9272], ["Ni", "2b", 0, 0.5, 0.6718], ["Ni", "8e", 0.241, 0.2376, 0.1895]], "relaxed_in": "r²SCAN", "starting_structure": "a calculated one from the Alexandria database"}, "values": {"filled_shells": {"Y 4d": {"electrons_per_atom": 2.7, "centre_eV": -1.96, "lower_mark_eV": -4.1, "upper_mark_eV": -0.3}, "Ni 3d": {"electrons_per_atom": 9.0, "centre_eV": -1.58, "lower_mark_eV": -2.6, "upper_mark_eV": -0.7}}, "states_at_the_fermi_level_per_eV_per_atom": 0.49, "mean_states_per_eV_per_atom_in_ranges_from_the_fermi_level": {"−1.5 to 0 eV": 1.33, "−0.3 to 0 eV": 0.56, "0 to 0.3 eV": 0.52, "0 to 1.5 eV": 0.46}, "shares_at_the_fermi_level_percent": {"Ni 3d": 39, "Y 4d": 16, "the rest": 45}, "states_at_the_fermi_level_per_eV_per_atom_of_its_element": {"Y 4d": 1.0, "Ni 3d": 0.5}}, "ground_state": {"method": "r²SCAN", "program": "our DFT code", "energy_above_hull_meV_per_atom": 78, "magnetic_order": "none"}, "notes_on_the_results": {"notes": ["Within 1.5 eV of the Fermi level the density of states, per eV and atom and averaged over about 0.1 eV, is highest (2.41) at −1.45 eV. It stays above half of that from −2.53 to −0.63 eV, which reaches beyond those 1.5 eV. Within 1.5 eV of the Fermi level it is lowest (0.34) at the upper end of that range.", "The rest of the states lies in shells that aren't named, such as most elements' outer s, or in no orbital, as between the atoms. At the Fermi level it is so large that the named shells are a poor description. Most metals' empty p shells aren't projected on, so their neighbours' counts and shares take in part of that weight."]}, "run_times": {"this_property": ["Our DFT code, r²SCAN single point with density of states (13 atoms, 8×8×8 k-mesh, 15×15×15 k-mesh for the density of states): 3.5 min on 16 vCPUs (Intel Xeon)."]}}